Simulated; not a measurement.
{"formula": "Mg3ZnGa4", "space_group": "C2/m", "property": "electric field gradients and quadrupole couplings", "method": {"name": "r²SCAN", "program": "dft", "known_error": "In our tests on 74 crystals, 83 quadrupole couplings of various elements lay typically 10% from the measured ones, and within 25% four times in five, though small ones can be far off."}, "notes": ["The gradients are for atoms at rest. Vzz is the tensor's principal value of largest size. A coupling is the size of eQVzz/h, for the isotope's tabulated quadrupole moment Q (Stone, IAEA, INDC(NDS)-0833, 2021). A site's number counts its element's sites in the structure's order."], "caution": "Some of these results are doubtful; see the notes after them.", "structure": {"cell": {"a": 19.71, "b": 4.236, "c": 3.609, "beta": 96.66}, "sites": [["Mg", "2a", 0, 0, 0], ["Mg", "4i", 0.1342, 0, 0.6011], ["Zn", "2d", 0, 0.5, 0.5], ["Ga", "4i", 0.2736, 0, 0.7793], ["Ga", "4i", 0.4031, 0, 0.9186]], "relaxed_in": "r²SCAN", "starting_structure": "a calculated one from the Alexandria database"}, "values": {"sites": {"Mg1": {"Vzz_1e21_V_per_m2": -0.41, "asymmetry": 0.99, "isotope": "25Mg", "quadrupole_coupling_size_MHz": 1.98, "highest_NQR_line_MHz": 0.524}, "Mg2": {"Vzz_1e21_V_per_m2": -0.18, "asymmetry": 0.36, "isotope": "25Mg", "quadrupole_coupling_size_MHz": 0.845, "highest_NQR_line_MHz": 0.247}, "Zn": {"Vzz_1e21_V_per_m2": -2.3, "asymmetry": 0.3, "isotope": "67Zn", "quadrupole_coupling_size_MHz": 6.8, "highest_NQR_line_MHz": 2.0}, "Ga1": {"Vzz_1e21_V_per_m2": -7.98, "asymmetry": 0.51, "Vzz_axis": "along its bonds to Ga and Mg", "isotope": "69Ga", "quadrupole_coupling_size_MHz": 33.0, "highest_NQR_line_MHz": 17.2}, "Ga2": {"Vzz_1e21_V_per_m2": 5.94, "asymmetry": 0.18, "Vzz_axis": "along c", "isotope": "69Ga", "quadrupole_coupling_size_MHz": 24.6, "highest_NQR_line_MHz": 12.4}}}, "ground_state": {"method": "r²SCAN", "program": "dft", "energy_above_hull_meV_per_atom": 104, "magnetic_order": "none"}, "notes_on_the_results": {"notes": ["By Löwdin's projections, Ga1's p orbital along the axis of Vzz holds 0.87 electrons, and the two across it 0.67 each on average; Ga2's p orbital along the axis of Vzz holds 0.93 electrons, and the two across it 1.12 each on average. These counts move charge from anions to cations, so they compare only between sites with like neighbours, and to about 0.03 electron. In our tests such counts followed large changes of a gradient, but not always those of about 10%.", "At Mg1, Mg2 and Zn, a coarser mesh of k-points may change the gradient by up to a quarter, or by 0.04 × 10²¹ V/m² where it is small.", "Where the asymmetry is near 1, Vzz's sign and axis say little."]}, "run_times": {"this_property": ["r²SCAN single point with electric field gradients, 2 runs (8 atoms): 14 s (1,350 k-points) and 34 s (2,912 k-points) on 16 vCPUs (AMD EPYC).", "r²SCAN single point (8 atoms, 630 k-points): 11 s on 16 vCPUs (AMD EPYC).", "Together these used 16 vCPU-minutes."]}}